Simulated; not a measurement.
{"formula": "Sr3HgBr8", "space_group": "R-3m", "property": "one free layer's structure and bands, and the energy to peel it off the crystal", "method": {"name": "r²SCAN+rVV10, with HSE06 for the gap that is marked so", "program": "dft", "known_error": "In our tests its exfoliation energies lay within the wide scatter of measurements for three crystals and 35% under the one measurement for a fourth, the gaps of 11 monolayers were on average a fifth narrower than tunnelling spectra give on a substrate (which itself narrows them), and the ionisation energies of three dichalcogenides were within 0.15 eV of the usual values on a substrate, so that with the narrow gaps their affinities came out 0.4 to 0.6 eV too large, while wide-gap BN's ionisation energy was 1.5 eV too small. Those tests were all without HSE06."}, "notes": ["The layer's other figures leave out spin–orbit coupling.", "The shortest contact between the crystal's layers is Br–Br.", "The layer was relaxed with about 14 Å of vacuum between its images, keeping its symmetry, and wasn't tested for distortions or unstable vibrations. Its cell is converged to about 0.3% by its stress, with any steps made between relaxations in fixed cells.", "The space group and the ground state are the bulk crystal's, as are the sizes of the errors in the later notes, though their warnings about the method hold for the layer too.", "The remaining notes are on the crystal's structure and ground state.", "The gap of a halide in r²SCAN+rVV10 is typically 25 to 35% too narrow, by our tests."], "caution": "Some of these results are doubtful; see the notes after them.", "values": {"exfoliation_energy_meV_per_Å2": 10.3, "exfoliation_energy_meV_per_atom": 58, "layer_band_gap_eV": 2.63, "layer_gap_is_direct": null, "layer_least_direct_gap_eV": 2.69, "layer_least_direct_gap_at": "Γ", "layer_band_gap_hse06_eV": 3.35, "layer_band_gap_with_spin_orbit_eV": 2.59, "layer_ionisation_energy_eV": 7.53, "layer_electron_affinity_eV": 4.9, "layer_magnetic_order": "none", "layer_thickness_between_outermost_nuclei_Å": 3.27, "layer_strain_when_freed_percent": -1.2, "layer_spacing_in_the_crystal_Å": 6.07, "shortest_contact_between_layers_Å": 3.81}, "structure": {"free_layer": {"layer_group_in_its_standard_setting": "p-3m1", "cell": {"a": 8.778, "b": 8.778, "gamma": 120.0}, "columns": ["element", "x", "y", "height_Å"], "atoms": [["Sr", 0.0, 0.5, 0.0], ["Sr", 0.5, 0.0, 0.0], ["Sr", 0.5, 0.5, 0.0], ["Hg", 0.0, 0.0, 0.0], ["Br", 0.6667, 0.3333, -1.636], ["Br", 0.1565, 0.313, -1.588], ["Br", 0.1565, 0.8435, -1.588], ["Br", 0.687, 0.8435, -1.588], ["Br", 0.313, 0.1565, 1.588], ["Br", 0.8435, 0.1565, 1.588], ["Br", 0.8435, 0.687, 1.588], ["Br", 0.3333, 0.6667, 1.636]], "relaxed_in": "r²SCAN+rVV10"}, "bulk_crystal": {"cell": {"a": 8.881, "c": 18.215}, "sites": [["Sr", "9d", 0.5, 0, 0.5], ["Hg", "3b", 0, 0, 0.5], ["Br", "6c", 0, 0, 0.2521], ["Br", "18h", 0.1564, 0.8436, 0.5854]], "relaxed_in": "r²SCAN+rVV10", "starting_structure": "a calculated one from the Alexandria database"}}, "ground_state": {"method": "r²SCAN+rVV10", "program": "dft", "energy_above_hull_meV_per_atom": 72, "magnetic_order": "none"}, "notes_on_the_results": {"notes": ["The layer's gap comes out indirect, with its valence top at M and its conduction bottom at Γ, but by under 0.1 eV, too little for the method to settle.", "In HSE06, by the DFT code, at the same positions and without spin–orbit coupling, the layer's gap is 3.35 eV, direct or nearly so. The crystal's gap in HSE06 is 2.78 eV.", "In the DFT code's r²SCAN+rVV10, the layer's gap is 2.59 eV with spin–orbit coupling and 2.63 eV without."]}, "run_times": {"this_property": ["r²SCAN+rVV10 single point, 10 runs (12 atoms): from 19 s to 37 s (both of those: 45 k-points) on 4 vCPUs (Intel Xeon), summing to 4.3 min.", "r²SCAN+rVV10 single point (12 atoms, 45 k-points): 7 s on 16 vCPUs (Intel Xeon).", "r²SCAN+rVV10 relaxation in a fixed cell, 3 runs (12 atoms, 9 k-points, cell with vacuum, 4 steps): 38 to 40 s each on 4 vCPUs (Intel Xeon), summing to 1.9 min.", "r²SCAN+rVV10 single point with band energies, 4 runs (12 atoms, 9 k-points, cell with vacuum): from 13 s (bands at 56 k-points) to 39 s (bands at 44 k-points) on 16 vCPUs, summing to 97 s.", "HSE06 single point with band energies (12 atoms, 9 k-points, bands at 1 k-point, cell with vacuum): 13 s on 32 vCPUs (Intel Xeon).", "HSE06 single point with band energies (12 atoms, 3×3×3 k-mesh, bands at 3 k-points): 11 s on 16 vCPUs (AMD EPYC).", "r²SCAN+rVV10+SOC single point with band energies (12 atoms, 9 k-points, bands at 10 k-points, cell with vacuum): 23 s on 16 vCPUs (Intel Xeon).", "Together these used 69 vCPU-minutes."]}}